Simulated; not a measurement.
{"formula": "Mn4Ni15Al", "space_group": "P4/mmm", "property": "magnetic ground state among collinear orders", "method": {"name": "r²SCAN", "program": "dft", "known_error": "On metals of V to Ni other than oxides and halides in our tests, it told rightly whether a magnet has a net moment or is an antiferromagnet in 82 of 96, made strong magnets' net moments 14% too large on average, and gave moments to 13 of 22 that have no magnetic order. Its competing phases and elements may have used any of our builds. Put on one zero, their energies agreed within 0.13 meV per atom in nine of ten, but about one magnetic run in fifty ended in another state."}, "notes": ["The moments are spins alone, and a site's is that within a sphere whose radius is about 0.4 of its atom's shortest bond.", "A label such as Mn1 counts that element's sites, in the structure's order.", "Moments that are too large can reverse the polarisation's sign, as they do in iron.", "In our tests r²SCAN made most magnetic metals' net moments too large, a few by over half. A weak moment can be several times too large, and even a large one may not be real."], "caution": "Some of these results are doubtful; see the notes after them.", "values": {"magnetic_order": "ferromagnetic", "kind_of_order_is_decided_in_this_method": true, "net_moment_μB_per_formula_unit": 22.99, "magnetisation_T": 1.2, "site_moments_μB": {"Mn1": 3.54, "Mn2": 3.53, "Ni1": 0.39, "Ni2": 0.74, "Ni3": 0.7, "Ni4": 0.76, "Ni5": 0.52, "Ni6": 0.75, "Al": -0.05}, "spin_polarisation_at_fermi_level_percent": -35, "list_of_orders": [{"order": "parallel spins", "energy_meV_per_magnetic_atom": 0}, {"order": "spins opposed in none of the Mn1–Mn1 pairs at 3.55 Å, none of the Mn2–Mn2 pairs at 3.55 Å, none of the Mn1–Mn2 pairs at 3.56 Å and all of the Mn1–Mn1 pairs at 7.04 Å", "energy_meV_per_magnetic_atom": 5.5}, {"order": "spins opposed in none of the Mn1–Mn1 pairs at 3.55 Å, 1/5 of the Mn2–Mn2 pairs at 3.55 Å, none of the Mn1–Mn2 pairs at 3.56 Å and none of the Mn1–Mn1 pairs at 7.04 Å", "energy_meV_per_magnetic_atom": 22}, {"order": "spins opposed in all of the Mn1–Mn1 pairs at 3.55 Å, 4/5 of the Mn2–Mn2 pairs at 3.55 Å, none of the Mn1–Mn2 pairs at 3.56 Å and none of the Mn1–Mn1 pairs at 7.04 Å", "energy_meV_per_magnetic_atom": 85}]}, "structure": {"cell": {"a": 3.548, "c": 17.677}, "sites": [["Mn", "2g", 0, 0, 0.1989], ["Mn", "2g", 0, 0, 0.3997], ["Ni", "1c", 0.5, 0.5, 0], ["Ni", "2e", 0, 0.5, 0.5], ["Ni", "2h", 0.5, 0.5, 0.1985], ["Ni", "2h", 0.5, 0.5, 0.3996], ["Ni", "4i", 0, 0.5, 0.0986], ["Ni", "4i", 0, 0.5, 0.2992], ["Al", "1a", 0, 0, 0]], "relaxed_in": "r²SCAN", "starting_structure": "a calculated one from the Alexandria database"}, "ground_state": {"method": "r²SCAN", "program": "dft", "energy_above_hull_meV_per_atom": 2}, "notes_on_the_results": {"notes": ["By their coarse meshes of k-points, the list's energies can be several meV off.", "The polarisation is averaged over about 0.1 eV, and is negative since it favours the minority spin.", "This is the lowest state found from 26 collinear starts. The list's distances and energies, per magnetic atom, are from rougher runs with fewer k-points, on the structure relaxed from parallel spins. With the two compared states relaxed and with the full k-points, the best other state lies 5.6 meV per magnetic atom higher. The list leaves out further states, from +25 up. The atoms that count as magnetic here are all of the Mn and 93% of the Ni."]}}